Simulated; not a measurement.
{"formula": "Ca3WO6", "space_group": "P2_1/c", "property": "lattice thermal conductivity", "of": {"temperature_K": 600}, "method": {"name": "the phonons' Boltzmann equation with three-phonon, four-phonon and isotope scattering, and wave-like tunnelling between branches, on forces from r²SCAN", "program": "The DFT code, phono3py 4.13 and FourPhonon 1.3, with our own scripts for the force constants", "known_error": "In our tests near 300 K, some in PBEsol, crystals that were too anharmonic for this method or had imaginary modes came out at 0.3 to 4 times the measured value."}, "notes": ["Wavevectors q are in the reciprocal axes of the conventional cell.", "The values leave out spin–orbit coupling.", "The remaining notes are on the crystal's structure and ground state.", "A real form can lie above another if it is made at high pressure or temperature. DFT can also misrank two forms, as r²SCAN puts rutile above anatase, and hcp Co above bcc.", "In a wide-gap oxide of Ti, V, Nb, Ta, Mo or W, the gap in r²SCAN is typically 0 to 15% below the measured edge of absorption, by our tests."], "caution": "Some of these results are doubtful; see the notes after them.", "values": {"conductivity_W_per_m_K": null}, "structure": {"cell": {"a": 5.527, "b": 5.814, "c": 9.692, "beta": 124.47}, "sites": [["Ca", "2a", 0, 0, 0], ["Ca", "4e", 0.2265, 0.0585, 0.7431], ["W", "2d", 0.5, 0, 0.5], ["O", "4e", 0.1658, 0.1754, 0.4497], ["O", "4e", 0.2609, 0.7251, 0.4279], ["O", "4e", 0.3911, 0.0546, 0.2753]], "relaxed_in": "r²SCAN", "starting_structure": "a measured one from the Crystallography Open Database"}, "ground_state": {"method": "r²SCAN", "program": "dft", "energy_above_hull_meV_per_atom": 8, "magnetic_order": "none"}, "notes_on_the_results": {"notes": ["The conductivity isn't settled, since at 600 K the calculated widths of its phonons are on average 10.2% of their frequencies, and we trust this perturbation theory only up to 8%. Without four-phonon scattering, whose calculated rates are unsure once they are so high, the mean width would be 6.7%. The fitted force constants give no imaginary phonon.", "The solution itself came to 1.66 W/(m K), as a mean over directions. That and the figures below may be far off, and count as no values. In our tests, crystals that were too anharmonic mostly came out at 0.4 to 0.9 times their measured conductivities, but CuI at 4 times. The force constants were fitted to the forces in 70 randomly displaced supercells, with Born charges found by perturbation theory with r²SCAN.", "By direction, the solution came to 1.61 W/(m K) along a, 1.66 along b and 1.66 along c, and its principal values are 1.60, 1.66 and 1.73. The lowest lies 13° from a.", "The heat capacity is 3.01 MJ/(m³ K). In displacements as large as classical thermal motion's, the cubic forces are 23% of the harmonic ones. The strongest bonds set that figure, which says little of a loosely held atom. Over all the modes, most of which carry little heat, the phonons' widths are on average 10.2% of their frequencies, and would be 6.7% without four-phonon scattering. Four-phonon collisions make 27% of the scattering of those that carry the heat.", "Half of the heat is carried by phonons below 60 cm⁻¹, and nine tenths below 310, in a spectrum that reaches 814 and whose widest gap runs from 744 to 809. Half is carried by free paths of over 7.9 nm, in modes that hold 0.40% of the heat capacity. Half is carried by phonons that are faster than 3.1 km/s, and half by those that live longer than 2.0 ps. These medians follow whichever modes still carry the heat, so more scattering can raise them.", "By frequency, in steps of 50 cm⁻¹ from zero, the shares of the heat are 33, 37, 7, 5, 4, 4, 3 and 3%, with 5% above 400. By branch, counted from the lowest at each wavevector, the first 6 carry 19, 25, 23, 1, 1 and 1%, and the other 54 together 28%.", "These are the 8 modes with the largest shares of the heat on this mesh of 315 wavevectors, each with its number of equivalent wavevectors, its frequency, speed and lifetime, and their joint share: branch 3 at q = (0, 1/7, 0), ×2, 56 cm⁻¹, 6.4 km/s, 4.0 ps, 4.2%; branch 3 at q = (1/9, 0, 0), ×2, 52 cm⁻¹, 6.0 km/s, 4.3 ps, 3.5%; branch 3 at q = (1/9, 0, −1/5), ×2, 47 cm⁻¹, 6.0 km/s, 4.5 ps, 3.4%; branch 3 at q = (0, 0, 1/5), ×2, 54 cm⁻¹, 6.1 km/s, 4.1 ps, 3.4%; branch 1 at q = (0, 1/7, 0), ×2, 28 cm⁻¹, 3.3 km/s, 12 ps, 3.2%; branch 2 at q = (1/9, 0, 0), ×2, 30 cm⁻¹, 3.6 km/s, 8.7 ps, 2.5%; branch 2 at q = (1/9, 1/7, −1/5), ×4, 39 cm⁻¹, 3.3 km/s, 5.6 ps, 2.4%; branch 3 at q = (0, 1/7, 1/5), ×4, 74 cm⁻¹, 5.5 km/s, 2.0 ps, 2.4%. The modes nearest Γ also stand for the longer waves that the mesh misses, so their shares, and those of the lowest frequencies, depend on the mesh. The four-phonon rates are sampled at random, so the lifetime and share of a mode that is scattered mostly that way can be far off.", "It would be 23% higher without four-phonon scattering, the same with one isotope of each element, and the same by relaxation times, which treat every collision as resisting the flow. Tunnelling between modes gives 51% of it, or 0.85 W/(m K), which is left out of the shares of the heat above. Tunnelling isn't calculated again for any figure in grains, with one isotope or without four-phonon scattering. Our own correction for the longest sound waves, which phono3py's mesh samples poorly, gives 9% of the conductivity. In grains of 100 nm, whose walls scatter every phonon, it is 1.57 W/(m K), or 95% as much.", "At 600 K its phonons are strongly damped. Heat then also shifts their frequencies, which is left out, and can change the value by a third or more.", "A separate calculation of its harmonic spectrum, by frozen waves, found no imaginary mode at its own wavevectors.", "The remaining notes are on the crystal's structure and ground state.", "The crystal lies 8 meV per atom above another structure of this formula, one from the Materials Project in space group R-3."]}, "run_times": {"this_property": ["Drawing of randomly displaced supercells: 2 s on 4 vCPUs (AMD EPYC).", "r²SCAN single point, 74 runs: from 11 s (60 atoms, 2×2×2 k-mesh) to 35 s (100 atoms, 2×2×2 k-mesh) on 16 vCPUs, summing to 25 min.", "r²SCAN DFPT permittivity and Born charges with their ground state (20 atoms, 36 k-points, 144-point k-mesh for the field's response in a reduced basis): 1.9 min on 16 vCPUs (AMD EPYC).", "phono3py and FourPhonon, phonon Boltzmann transport with three-phonon scattering and randomly sampled four-phonon processes, after a fit of force constants to given forces (20 atoms, 315 three-phonon q-points): 5.3 min on 16 vCPUs (AMD EPYC).", "Together these used 8.6 vCPU-hours."]}}